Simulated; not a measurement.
{"formula": "RbThS2F", "space_group": "P2_1/m", "property": "orbital make-up of the electronic states", "method": {"name": "r²SCAN+rVV10, with Löwdin's projections of the states", "program": "our DFT code", "known_error": "In our tests on 61 crystals, our DFT code and VASP agreed within 0.05 eV on a centre and 1 point on a share nine times in ten, but another choice of orbitals often changes a share by 10 to 60% of itself, and typically moves a centre by 0.1 eV, or by 0.3 for an early metal's d and 0.7 for a metal's p."}, "notes": ["Our DFT code projects the states on free atoms' orbitals, made orthogonal by Löwdin's method, and our own script averages over energy, so counts and shares are approximate.", "A shell's centre is the mean energy of the middle 80% of its filled states, over all its element's atoms, and its marks are the means around their 10% and 90% points. Its count includes its share of the bonds, so a formally empty shell has one too.", "What a shell has below the lowest energy that is counted, as in the 2s bands of N, O and F, is left out, so its count can be short.", "Energies are from the valence-band top, and states are counted down to −12 eV, or −17 for Rb 4p. A shell may have gaps between its marks, so its centre is a mean and needn't be a level. Weight in a distant band can pull a mark far out, and the centre too.", "The shares of the highest filled and the lowest empty state are means over any states that are degenerate with them. Those within 0.3 eV can differ, since a flatter band nearby can outweigh that state.", "In reality the 5f states of Th are much changed by spin–orbit coupling and by correlation, which are left out, so their figures are only a rough guide.", "The rest of the states lies in shells that aren't named, such as most elements' outer s, or in no orbital, as between the atoms. Most metals' empty p shells aren't projected on, so their neighbours' counts and shares take in part of that weight.", "The d shell of Th is wide enough to take in part of the neighbours' states, so its weight in the filled states can be too high.", "The f shell of Th is empty in the free atom, so its count is mixed in from other states, and its weight in the filled states depends much on the projection.", "r²SCAN puts the empty f levels of Th too low, so their share of the lowest empty states can be too high.", "These states are calculated without spin–orbit coupling, which would split Rb 4p, Th 5f and Th 6d.", "The remaining notes are on the crystal's structure and ground state.", "The gap in r²SCAN+rVV10 is typically 20 to 30% too narrow, by our tests."], "structure": {"cell": {"a": 7.884, "b": 4.188, "c": 9.036, "beta": 107.47}, "sites": [["Rb", "2e", 0.217, 0.25, 0.3034], ["Th", "2e", 0.3105, 0.25, 0.8158], ["S", "2e", 0.6775, 0.25, 0.3771], ["S", "2e", 0.6826, 0.25, 0.9676], ["F", "2e", 0.0224, 0.25, 0.7615]], "relaxed_in": "r²SCAN+rVV10", "starting_structure": "a calculated one from the Alexandria database"}, "values": {"filled_shells": {"Rb 4p": {"electrons_per_atom": 6.0, "centre_eV": -9.19, "lower_mark_eV": -9.4, "upper_mark_eV": -9.1}, "Th 6d": {"electrons_per_atom": 2.0, "centre_eV": -2.86, "lower_mark_eV": -10.5, "upper_mark_eV": -0.6}, "Th 5f": {"electrons_per_atom": 0.6, "centre_eV": -1.17, "lower_mark_eV": -5.3, "upper_mark_eV": -0.1}, "S 3p": {"electrons_per_atom": 4.7, "centre_eV": -0.85, "lower_mark_eV": -2.0, "upper_mark_eV": -0.1}, "F 2p": {"electrons_per_atom": 5.5, "centre_eV": -4.1, "lower_mark_eV": -4.3, "upper_mark_eV": -3.8}}, "shares_within_0.3_eV_of_the_valence_band_top_percent": {"S 3p": 86, "Th 5f": 7, "Th 6d": 3, "F 2p": 1, "the rest": 3}, "shares_within_0.3_eV_of_the_conduction_band_bottom_percent": {"Th 6d": 54, "Th 5f": 22, "S 3p": 11, "the rest": 13}, "shares_of_the_highest_filled_state_percent": {"S 3p": 87, "Th 5f": 9, "Th 6d": 1, "the rest": 3}, "shares_of_the_lowest_empty_state_percent": {"Th 6d": 62, "S 3p": 11, "Th 5f": 10, "the rest": 17}}, "ground_state": {"method": "r²SCAN+rVV10", "program": "our DFT code", "energy_above_hull_meV_per_atom": 45, "magnetic_order": "none"}, "notes_on_the_results": {"notes": ["The highest energy at which Rb 4p holds most of the states is −9.04 eV, and the next band begins 4.60 eV above that."]}, "run_times": {"this_property": ["Our DFT code, r²SCAN+rVV10 single point with density of states (10 atoms, 72 k-points, 728-point k-mesh for the density of states): 23 s on 16 vCPUs (Intel Xeon)."]}}